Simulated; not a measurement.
{"formula": "LaCu2F6", "space_group": "C2/m", "property": "lattice thermal conductivity", "of": {"temperature_K": 300}, "method": {"name": "the phonons' Boltzmann equation with three-phonon, four-phonon and isotope scattering but none by electrons or spins, and wave-like tunnelling between branches, on forces from r²SCAN", "program": "The DFT code, phono3py 4.13 and FourPhonon 1.3, with our own scripts for the force constants", "known_error": "In our tests near 300 K, some in PBEsol, crystals that were too anharmonic for this method or had imaginary modes came out at 0.3 to 4 times the measured value."}, "notes": ["The crystal is taken as perfectly ordered, and any mixing of its elements on one kind of site, as in a solid solution, would usually lower the conductivity, and greatly if their masses differ widely.", "An element's sites are numbered in the order in which the structure lists them.", "The supercells' electrons are smeared by 0.2 eV, which weakens any anomaly that comes from the Fermi surface.", "Wavevectors q are in the reciprocal axes of the conventional cell.", "The remaining notes are on the crystal's structure and ground state.", "Without a U, r²SCAN can turn an insulating oxide or halide with moments into a metal.", "r²SCAN can give a metal moments that are too large, or that the real one lacks, and can choose the wrong order."], "caution": "Some of these results are doubtful; see the notes after them.", "values": {"conductivity_W_per_m_K": null}, "structure": {"cell": {"a": 10.878, "b": 4.073, "c": 7.447, "beta": 126.34}, "sites": [["La", "2a", 0, 0, 0], ["Cu", "4i", 0.1785, 0, 0.6179], ["F", "4i", 0.0046, 0, 0.6893], ["F", "4i", 0.2703, 0, 0.3536], ["F", "4i", 0.3569, 0, 0.9351]], "relaxed_in": "r²SCAN", "starting_structure": "a calculated one from the Alexandria database"}, "ground_state": {"method": "r²SCAN", "program": "dft", "energy_above_hull_meV_per_atom": 134, "magnetic_order": "ferromagnetic", "kind_of_order_is_decided_in_this_method": false}, "notes_on_the_results": {"notes": ["The conductivity isn't settled, since at 300 K the calculated widths of its phonons are on average 11.6% of their frequencies, and we trust this perturbation theory only up to 8%. The fitted force constants give no imaginary phonon.", "The solution itself came to 1.39 W/(m K), as a mean over directions. That and the figures below may be far off, and count as no values. In our tests, crystals that were too anharmonic mostly came out at 0.4 to 0.9 times their measured conductivities, but CuI at 4 times. The force constants were fitted to the forces in 158 randomly displaced supercells, without the long-range forces of Born charges, which need a gap.", "By direction, the solution came to 0.85 W/(m K) along a, 1.73 along b and 1.16 along c, and its principal values are 0.81, 1.62 and 1.73. The lowest lies 13° from a.", "The forces are those of the ferromagnetic state that was calculated, at 0 K. Heat that the spins carry is left out, and so is their scattering of phonons. That scattering would lower the lattice's part, above all where the spins are disordered. In r²SCAN the crystal has no gap, or one of under 0.1 eV. Heat that electrons carry, which is most of a good metal's, is left out, and so is their scattering of phonons. In our test, InAs, InSb and black phosphorus, whose calculated gaps are under 0.1 eV, came within 13% of their measured conductivities. Cu, TiC and θ-TaN came within 15% of the lattice's part in published calculations that have that scattering, but W was 4 times as high. Al was about 2 to 3.5 times as high as published even without it. TiN, HfN, TaC and NbC, which were checked for their high values, were 4 to 9 times as high as published lattice parts.", "The heat capacity is 2.54 MJ/(m³ K). In displacements as large as classical thermal motion's, the cubic forces are 27% of the harmonic ones. The strongest bonds set that figure, which says little of a loosely held atom. Over all the modes, most of which carry little heat, the phonons' widths are on average 11.6% of their frequencies. Four-phonon collisions make 23% of the scattering of those that carry the heat.", "Half of the heat is carried by phonons below 40 cm⁻¹, and nine tenths below 151, in a spectrum that reaches 469. Half is carried by free paths of over 6.1 nm, in modes that hold 1.4% of the heat capacity. Half is carried by phonons that are faster than 1.9 km/s, and half by those that live longer than 2.6 ps. These medians follow whichever modes still carry the heat, so more scattering can raise them. Those figures are of the mean over directions. In the worst one, half of the heat is carried by modes that hold 0.52% of the heat capacity, and the carriers' velocities have a median component that way of 1.3 km/s, and their lifetimes a median of 2.9 ps. In the best, those are 0.87%, 2.0 km/s and 1.9 ps.", "By frequency, in steps of 50 cm⁻¹ from zero, the shares of the heat are 61, 22, 7, 2, 2 and 2%, with 4% above 300. By branch, counted from the lowest at each wavevector, the first 6 carry 29, 28, 15, 4, 4 and 3%, and the other 21 together 16%.", "These are the 8 modes with the largest shares of the heat on this mesh of 1,050 wavevectors, each with its number of equivalent wavevectors, its frequency, speed and lifetime, and their joint share: branch 3 at q = (1/5, 0, 0), ×2, 32 cm⁻¹, 4.2 km/s, 9.7 ps, 2.2%; branch 2 at q = (1/5, 0, −1/7), ×2, 12 cm⁻¹, 1.8 km/s, 49 ps, 2.0%; branch 1 at q = (1/5, 0, −1/7), ×2, 6 cm⁻¹, 1.4 km/s, 75 ps, 1.6%; branch 2 at q = (0, 1/15, 0), ×2, 12 cm⁻¹, 2.1 km/s, 38 ps, 1.5%; branch 1 at q = (0, 1/15, 1/7), ×4, 17 cm⁻¹, 1.9 km/s, 17 ps, 1.3%; branch 3 at q = (1/5, 1/15, −1/7), ×4, 30 cm⁻¹, 3.6 km/s, 5.0 ps, 1.3%; branch 3 at q = (0, 0, 1/7), ×2, 37 cm⁻¹, 4.5 km/s, 5.0 ps, 1.3%; branch 1 at q = (1/5, 1/15, −1/7), ×4, 16 cm⁻¹, 2.0 km/s, 17 ps, 1.3%. The modes nearest Γ also stand for the longer waves that the mesh misses, so their shares, and those of the lowest frequencies, depend on the mesh. The four-phonon rates are sampled at random, so the lifetime and share of a mode that is scattered mostly that way can be far off.", "It would be 22% higher without four-phonon scattering, the same with one isotope of each element, and 1% lower by relaxation times, which treat every collision as resisting the flow. Tunnelling between modes gives 31% of it, or 0.43 W/(m K), which is left out of the shares of the heat above. Our own correction for the longest sound waves, which phono3py's mesh samples poorly, gives 7% of the conductivity. In grains of 100 nm, whose walls scatter every phonon, it is 1.27 W/(m K), or 91% as much. That includes 0.43 W/(m K) of tunnelling, which was calculated again with the walls' scattering added to the modes' widths. Of the heat in those grains, tunnelling aside, half is carried below 43 cm⁻¹ and nine tenths below 170, and the lowest three branches carry 69%. With tunnelling, the conductivity within such a grain is 0.77 W/(m K) along a, 1.62 along b and 1.05 along c. Tunnelling isn't calculated again for the mean values without four-phonon scattering and with one isotope of each element, but is held at 0.43 W/(m K).", "By the fitted force constants, the lowest optical mode at Γ is 53 cm⁻¹, moving the atoms mostly along c, with 54% of its kinetic energy on Cu and 46% on F (23% on F2 and 12% on F3); and the lowest mode of the waves that double the cell, at q = (1, 0, 1/2), is 13 cm⁻¹, moving the atoms mostly along b, with 37% of its kinetic energy on La, 36% on Cu and 26% on F. Under 40 cm⁻¹ the fit can be off by tens of cm⁻¹, and can hide a weak instability. A mode can be low because its atoms are heavy, so these shares needn't show which atom is held most loosely.", "At 300 K its phonons are strongly damped. Heat then also shifts their frequencies, which is left out, and can change the value by a third or more.", "In its harmonic spectrum, by frozen waves, a mode at Γ or on the zone's boundary is too soft, beside the calculation's noise, to be sure of its frequency or that it's real.", "The remaining notes are on the crystal's structure and ground state.", "The magnetic order is undecided, since the lowest states are too close to rank with confidence."]}, "run_times": {"this_property": ["Drawing of randomly displaced supercells: 3 s on 4 vCPUs (Intel Xeon).", "r²SCAN single point, 162 runs (spin-polarised): from 26 s (27 atoms, 45 k-points) to 3.1 min (45 atoms, 40 k-points) on 16 vCPUs, summing to 2.7 h.", "phono3py and FourPhonon, phonon Boltzmann transport with three-phonon scattering and randomly sampled four-phonon processes, after a fit of force constants to given forces (9 atoms, 1,050 three-phonon q-points): 3.6 min on 16 vCPUs (AMD EPYC).", "Together these used 44 vCPU-hours."]}}